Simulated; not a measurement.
{"formula": "TaNi2Te3", "space_group": "P2_1/m", "property": "one free layer's structure and bands, and the energy to peel it off the crystal", "method": {"name": "r²SCAN+rVV10", "program": "dft", "known_error": "In our tests its exfoliation energies lay within the wide scatter of measurements for three crystals and 35% under the one measurement for a fourth, and of gapless layers only graphene has been compared, whose work function it put 0.3 eV too low."}, "notes": ["The layer's values leave out spin–orbit coupling.", "The shortest contact between the crystal's layers is Te–Te.", "The layer was relaxed with about 14 Å of vacuum between its images, keeping its symmetry, and wasn't tested for distortions or unstable vibrations. Its cell is converged to about 0.3% by its stress, with any steps made between relaxations in fixed cells.", "The space group and the ground state are the bulk crystal's, as are the sizes of the errors in the later notes, though their warnings about the method hold for the layer too."], "structure": {"free_layer": {"layer_group_in_its_standard_setting": "p2_1/m11", "cell": {"a": 3.675, "b": 10.633, "gamma": 90.0}, "columns": ["element", "x", "y", "height_Å"], "atoms": [["Ni", 0.75, 0.9637, -0.727], ["Ni", 0.75, 0.5935, -0.015], ["Ni", 0.25, 0.4066, 0.015], ["Ni", 0.25, 0.0363, 0.727], ["Ta", 0.75, 0.2025, -0.107], ["Ta", 0.25, 0.7975, 0.107], ["Te", 0.25, 0.0815, -1.939], ["Te", 0.75, 0.7508, -1.918], ["Te", 0.75, 0.4105, -1.692], ["Te", 0.25, 0.5895, 1.692], ["Te", 0.25, 0.2492, 1.918], ["Te", 0.75, 0.9185, 1.939]], "relaxed_in": "r²SCAN+rVV10"}, "bulk_crystal": {"cell": {"a": 7.618, "b": 3.699, "c": 10.232, "beta": 108.59}, "sites": [["Ni", "2e", 0.0393, 0.25, 0.4325], ["Ni", "2e", 0.5965, 0.25, 0.0918], ["Ta", "2e", 0.2092, 0.25, 0.6995], ["Te", "2e", 0.5779, 0.25, 0.8385], ["Te", "2e", 0.7222, 0.25, 0.4964], ["Te", "2e", 0.948, 0.25, 0.1682]], "relaxed_in": "r²SCAN+rVV10", "starting_structure": "a calculated one from the Materials Project"}}, "values": {"exfoliation_energy_meV_per_Å2": 22.8, "exfoliation_energy_meV_per_atom": 75, "layer_band_gap_eV": 0.0, "layer_states_at_fermi_level_per_eV_per_atom": 0.32, "layer_work_function_eV": 4.66, "layer_magnetic_order": "none", "layer_thickness_between_outermost_nuclei_Å": 3.88, "layer_strain_when_freed_percent": {"least": -0.6, "greatest": 0.0}, "layer_spacing_in_the_crystal_Å": 6.95, "shortest_contact_between_layers_Å": 3.88}, "ground_state": {"method": "r²SCAN+rVV10", "program": "dft", "energy_above_hull_meV_per_atom": 2, "magnetic_order": "none"}, "run_times": {"this_property": ["r²SCAN+rVV10 single point, 12 runs (12 atoms): from 17 s (90 k-points, cell with vacuum) to 85 s (900 k-points) on 16 vCPUs, summing to 8.0 min.", "r²SCAN+rVV10 relaxation in a fixed cell, 4 runs (12 atoms, 90 k-points, cell with vacuum, 5 steps): 22 to 34 s each on 16 vCPUs, summing to 1.7 min.", "r²SCAN+rVV10 single point with band energies (12 atoms, 90 k-points, bands at 118 k-points, cell with vacuum): 30 s on 16 vCPUs (AMD EPYC).", "Together these used 2.7 vCPU-hours."]}}